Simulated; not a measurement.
{"formula": "AgCuHgSnSe4", "space_group": "I-4", "property": "surface energy and work function", "of": {"face": "(0 0 1)", "terminations": ["Ag (out of AgHg), with 2 Se at 1.65 Å beneath it as cut", "Hg (out of AgHg), with 2 Se at 1.65 Å beneath it as cut"]}, "method": {"name": "r²SCAN+rVV10 on a slab", "program": "dft", "known_error": "In our r²SCAN tests, work functions were 0.2 eV too low on average and up to 0.7 (37 faces of 16 crystals), and five elements' mean surface energies within 21% of measurement; compounds' are untested."}, "notes": ["The surface stress is rough: in our test on one face of a metal, it went from 0.8 to 1.9 N/m with the mesh and the thickness.", "The cut shares one plane's atoms unevenly between the two sides, and a face that ends in a whole plane can have very different values.", "The cut breaks 5.9 Ag–Se (2.62 Å) and 5.9 Hg–Se (2.67 Å) bonds per nm², for the two new faces together.", "The slab's two sides differ, so its energy and stress are their means, and any pair of numbers is in the order of the terminations.", "The slab is bare and stoichiometric. A learned potential (PET-OMat) chose its cut and starting positions, from which r²SCAN+rVV10 relaxed it, with its middle held. A reconstruction may have been missed, and no other thickness was tried.", "The values leave out spin–orbit coupling.", "The remaining notes are on the crystal's structure and ground state.", "r²SCAN+rVV10 puts Cu's and Ag's filled d levels too high, so such a compound's gap is typically 0.6 to 1.1 eV too narrow, and can close."], "caution": "Some of these results are doubtful; see the notes after them.", "values": {"mean_surface_energy_J_per_m2": 0.51, "work_function_eV": [5.65, 3.78], "mean_tensile_surface_stress_averaged_over_directions_N_per_m": 0.0, "outer_atoms_move_out_from_slab_middle_A": [{"Ag": -1.36}, {"Hg": -1.2}]}, "structure": {"cell": {"a": 5.817, "c": 12.252}, "sites": [["Ag", "2a", 0, 0, 0], ["Cu", "2c", 0, 0.5, 0.25], ["Hg", "2b", 0, 0, 0.5], ["Sn", "2d", 0, 0.5, 0.75], ["Se", "8g", 0.2334, 0.2587, 0.1349]], "relaxed_in": "r²SCAN+rVV10", "starting_structure": "a calculated one from the Open Quantum Materials Database", "slab": {"atoms": 24, "thickness_A": 18.4, "surface_cell": {"a": 5.82, "b": 5.82, "gamma": 90.0}}}, "ground_state": {"method": "r²SCAN+rVV10", "program": "dft", "energy_above_hull_meV_per_atom": 23, "magnetic_order": "none"}, "notes_on_the_results": {"notes": ["Relaxing moves Ag atoms by up to 1.4 Å, so the values are of a face that has rearranged, and may no longer end as it was cut."]}, "run_times": {"this_property": ["The learned potential PET-OMat, first guess at the structure, which DFT may not use (8 atoms): 12 s on 4 vCPUs (Intel Xeon).", "The learned potential PET-OMat, screening and relaxations of candidate slabs, 3 runs (at most 112 atoms): from 46 s (1 face) to 5.0 min (14 faces) on 16 vCPUs, summing to 7.3 min.", "r²SCAN+rVV10 relaxation in a fixed cell, 4 runs (cell with vacuum): from 63 s (24 atoms, 25 k-points, 7 steps) to 3.3 min (48 atoms, 21 k-points, 7 steps) on 16 vCPUs (AMD EPYC), summing to 7.3 min.", "r²SCAN+rVV10 single point, 6 runs: from 36 s (8 atoms, 1,024 k-points) to 1.8 min (16 atoms, 520 k-points) on 16 vCPUs (AMD EPYC), summing to 8.5 min.", "r²SCAN+rVV10 single point, 2 runs (8 atoms): 3.4 min (1,040 k-points) and 6.0 min (1,100 k-points) on 4 vCPUs (Intel Xeon).", "r²SCAN+rVV10 single point with band energies (24 atoms, 80 k-points, bands at 29 k-points, cell with vacuum): 8 s on one H100 GPU.", "r²SCAN+rVV10 single point with band energies (48 atoms, 40 k-points, bands at 22 k-points, cell with vacuum): 4.1 min on 16 vCPUs (AMD EPYC).", "Together these used 7.9 vCPU-hours and 8 s of an H100.", "These runs were for 4 cuts of its faces together."]}}